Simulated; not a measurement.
{"formula": "Y3C", "space_group": "R-3m", "property": "electric field gradients and quadrupole couplings", "method": {"name": "r²SCAN", "program": "dft", "known_error": "These runs use the DFT code's usual PAW data, as the ground state did."}, "notes": ["The gradients are for atoms at rest. Vzz is the tensor's principal value of largest size. A site's number counts its element's sites in the structure's order.", "The remaining notes are on the crystal's structure and ground state.", "r²SCAN can give a metal moments that are too large, or that the real one lacks, and can choose the wrong order."], "caution": "Some of these results are doubtful; see the notes after them.", "structure": {"cell": {"a": 3.604, "c": 27.801}, "sites": [["Y", "3a", 0, 0, 0], ["Y", "6c", 0, 0, 0.2153], ["C", "3b", 0, 0, 0.5]], "relaxed_in": "r²SCAN", "starting_structure": "a calculated one from the Alexandria database"}, "values": {"sites": {"Y1": {"Vzz_1e21_V_per_m2": -6.11, "asymmetry": 0.0}, "Y2": {"Vzz_1e21_V_per_m2": -2.11, "asymmetry": 0.0}, "C": {"Vzz_1e21_V_per_m2": 0.58, "asymmetry": 0.0, "Vzz_axis": "along c"}}}, "ground_state": {"method": "r²SCAN", "program": "dft", "energy_above_hull_meV_per_atom": 56, "magnetic_order": "ferromagnetic", "kind_of_order_is_decided_in_this_method": false}, "notes_on_the_results": {"notes": ["At Y1 and Y2, a coarser mesh of k-points may change the gradient by up to a quarter, or by 0.04 × 10²¹ V/m² where it is small.", "The gradients are those of the magnetic state, whose order, uneven filling of the orbitals or slight distortion can give a site a gradient or an asymmetry that the structure's symmetry forbids. Where it makes a site's atoms differ, the largest is given. Vzz runs from +0.51 to +0.58 at C and from −2.11 to −1.22 at Y2.", "The remaining notes are on the crystal's structure and ground state.", "Another structure of this formula, one from Alexandria in space group Immm, lies 7 meV per atom below the crystal.", "A distortion to a lower symmetry shifts atoms by up to 0.03 Å, which is averaged out in the structure that is given."]}, "run_times": {"this_property": ["r²SCAN single point with electric field gradients (16 atoms, 625 k-points, spin-polarised): 3.7 min on 16 vCPUs (Intel Xeon).", "r²SCAN single point with electric field gradients on a coarser k-mesh as a check (16 atoms, 256 k-points, spin-polarised): 3.8 min on 4 vCPUs (Intel Xeon).", "Together these used 74 vCPU-minutes."]}}